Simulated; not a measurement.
{"formula": "Zr3Pt3ZnAl2", "space_group": "Amm2", "property": "Bader charges", "method": {"name": "r²SCAN, with Bader's analysis of the density", "program": "our DFT code", "known_error": "In our tests on over 100 crystals, our DFT code's and VASP's mean charges of an element differed by 0.01 e in the median, and by about 0.3 e at most, in perchlorates, where our DFT code's match a calculation with all the electrons."}, "notes": ["Sites are numbered by element in the order of the structure's list, and are given only where an element's atoms differ by 0.05 e or more.", "A Bader charge is not an oxidation state: in a salt it's usually smaller, and in an alloy it also counts how the atoms share the space.", "Our own script averages the atoms' charges, and gives any maximum of the density on a bond between two like atoms of a non-metal or metalloid to those atoms.", "Electrons between the atoms, as in an electride, count as an atom's unless the density has a maximum there.", "The values leave out spin–orbit coupling."], "structure": {"cell": {"a": 3.595, "b": 12.276, "c": 7.186}, "sites": [["Zr", "2a", 0, 0, 0], ["Zr", "4d", 0, 0.1973, 0.3873], ["Pt", "2a", 0, 0, 0.5968], ["Pt", "4e", 0.5, 0.1702, 0.0855], ["Zn", "2b", 0.5, 0, 0.3253], ["Al", "4e", 0.5, 0.1274, 0.721]], "relaxed_in": "r²SCAN", "starting_structure": "a calculated one from the Open Quantum Materials Database"}, "values": {"mean_charges_e": {"Zr": 1.74, "Pt": -2.82, "Zn": -0.04, "Al": 1.64}, "charges_of_unlike_sites_e": {"Pt1": -3.02, "Pt2": -2.72}, "mean_basin_volumes_Å3": {"Zr": 13.7, "Pt": 28.8, "Zn": 14.7, "Al": 8.1}}, "ground_state": {"method": "r²SCAN", "program": "our DFT code", "energy_above_hull_meV_per_atom": 0, "magnetic_order": "none"}, "run_times": {"this_property": ["Our DFT code, r²SCAN single point with Bader charges (9 atoms, 540 k-points): 46 s on 4 vCPUs (AMD EPYC)."]}}